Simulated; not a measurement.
{"formula": "As2Te3", "space_group": "C2/m", "property": "point defect", "of": {"defect": "Ho on As's site", "site": ["As", "4i", 0.295, 0, 0.8586]}, "method": {"name": "r²SCAN+rVV10 supercell at one k-point, searched from several starting structures in PBEsol, corrected for its size, and set against HSE06's band edges, with the 4f electrons of Ho held in the core, as many as Ho³⁺ has", "program": "VASP 6.6.1, with our DFT code for the band edges and the permittivity, and pydefect 0.10.1 for the correction", "known_error": "This sort of defect wasn't checked systematically, but donors' levels deeper than 0.1 eV were 0.4 eV from measured ones on average, and anion vacancies' 0.6 eV; any level at which the 4f shell of Ho gains or loses an electron is missing, and so is any charge that needs one; formation energies were 0.5 eV off for Schottky and Frenkel pairs, nearly all in halides, and a like calculation of neutral oxygen vacancies was 0.8 eV off."}, "notes": ["An electron that might trap itself beside it wasn't sought. Only the nearest neighbours are listed, so longer bonds may be left out. An element's sites are numbered in the order in which the structure lists them.", "The remaining notes are on the crystal's structure and ground state.", "Without spin–orbit coupling, a narrow gap in r²SCAN+rVV10 of a compound of Sb, Te, Hg or Tl can be too wide as well as too narrow.", "With spin–orbit coupling a gap in r²SCAN+rVV10 is usually too narrow, so it needn't be nearer the real one than the gap without."], "caution": "Some of these results are doubtful; see the notes after them.", "structure": {"cell": {"a": 14.624, "b": 4.022, "c": 9.994, "beta": 94.77}, "sites": [["As", "4i", 0.1179, 0, 0.4386], ["As", "4i", 0.295, 0, 0.8586], ["Te", "4i", 0.1284, 0, 0.9681], ["Te", "4i", 0.2787, 0, 0.336], ["Te", "4i", 0.465, 0, 0.712]], "relaxed_in": "r²SCAN+rVV10", "starting_structure": "a measured one from the Crystallography Open Database"}, "values": {"stable_charges": null, "transition_levels": null, "formation_energy_with_fermi_level_at_valence_band_top_eV": null, "formation_energy_with_fermi_level_in_mid_gap_eV": null}, "ground_state": {"method": "r²SCAN+rVV10", "program": "our DFT code", "energy_above_hull_meV_per_atom": 0, "magnetic_order": "none"}, "notes_on_the_results": {"notes": ["Charges from +2 to −2 were calculated, in a supercell of 50 atoms whose images lie 10.0 Å apart. There, at one mean-value k-point, away from Γ, VASP relaxed 47 defect structures with PBEsol, and then, with r²SCAN+rVV10, the best at each charge that the defect held. A relaxation stops, often at its first step in the second functional, once it is predicted to gain under 4 meV more in the first or 8 meV in the second, and that gain is counted. One that runs out of steps may have up to 50 meV left. The size correction (after Kumagai and Oba) uses a static permittivity of 21 to 137 by axis. Each of two sites of As had its own search through the charges. The numbers here are for the site As2, on which the defect costs least in PBEsol at a charge of 0.", "The band edges are HSE06's, by our DFT code, 0.8 eV apart. Aligned by the mean electrostatic potential, HSE06's valence-band top lies 0.13 eV below r²SCAN+rVV10's, and its conduction-band bottom 0.11 eV above r²SCAN+rVV10's, whose gap is 0.52 eV with the supercell's settings. These values leave out spin–orbit coupling, which narrows the ground state's gap by 0.14 eV. Unless it is said below, a deep level stays put while those edges move, so its depth changes by that edge's shift.", "The defect's levels aren't settled, since at a charge of +2, −1 and −2 the whole cell rearranged. Started from the same rearrangement, the perfect supercell gains nothing that matters in PBEsol, so the rearrangement is the defect's own, and reaches too far for this cell.", "The study goes on without counting those runs of the defect, so none of the numbers below is settled. That leaves no calculated state at a charge of +2 and −1, though one there may be stable. It may lie far lower, so any formation energy below may be far too high, and any charge beyond those that were calculated is a guess. The states that are counted give no level in the gap.", "At a charge of 0, it has 6 Te at 3.00 to 3.04 Å, where As had 6 Te at 2.75 to 2.99 Å.", "Formation energy, not settled: 0.34 eV with the Fermi level in mid-gap (0.34 eV at the valence-band top and 0.34 eV at the conduction-band bottom), under the conditions of growth that favour the defect most, with chemical potentials, counted from the elements at 0 K, of −4.21 eV for Ho and 0.00 eV for As, in equilibrium with elemental As and solid HoTe₃ from the Materials Project.", "At a charge of +2, −1 and −2 at least one starting structure didn't settle, or rearranged the whole cell, and is left out. The 4f electrons of Ho are held in the core, so any band edge, level or trapping that they would bring is left out.", "The levels on the other site are only for information, and are from r²SCAN+rVV10's energies, counted from HSE06's valence-band top. On As1 it costs 0.14 eV more in mid-gap, and has no level in the gap.", "These further numbers aren't settled. States at a charge of +2 and −2 aren't counted, since the whole cell rearranged. If they are counted, then by r²SCAN+rVV10's own states, at +2, 0 and −2, (+2/0) lies 0.08 eV above the valence-band top, and the uncounted state at a charge of −2 misses being stable by 0.15 eV. A carrier in a wide orbital is counted from its band edge there, and moves with it from r²SCAN to HSE06. The energy of so spread an electron depends on the cell. At its one k-point, the perfect crystal's lowest empty level lies 0.08 eV above the conduction-band bottom."]}, "run_times": {"this_property": ["Our DFT code, r²SCAN single point, 2 runs (10 atoms): 6 s (40 k-points) and 16 s (120 k-points) on 4 vCPUs.", "Our DFT code, r²SCAN single point with band energies, 2 runs (10 atoms, 96 k-points): 3 s (bands at 26 k-points) and 3 s (bands at 141 k-points) on one H100 GPU.", "Our DFT code, r²SCAN single point with band energies, 2 runs (10 atoms, 96 k-points): 7 s (bands at 86 k-points) and 7 s (bands at 70 k-points) on 16 vCPUs (AMD EPYC).", "Our DFT code, r²SCAN single point with band energies (10 atoms, 81 k-points, bands at 4 k-points): 10 s on 4 vCPUs (Intel Xeon 6975P-C).", "Our DFT code, HSE06 single point with band energies (10 atoms, 60 k-points, bands at 12 k-points): 4.5 min on 16 vCPUs (AMD EPYC).", "Our DFT code, r²SCAN DFPT Γ-point phonons, permittivity and Born charges with their ground state (10 atoms, 120 k-points, 1,120-point k-mesh for the density and further k-points of its own for the field's response): 12 s on one H100 GPU.", "pydefect, finite-size charge corrections, 50 runs: 2 to 5 s each on 4 vCPUs, summing to 2.6 min.", "Its runs, timed or not, include those on the perfect crystal, and any on an element, but not those behind its hull of competing phases."]}}